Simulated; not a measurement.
{"formula": "Nb6WRh", "space_group": "I4/mmm", "property": "plasma frequency and Fermi velocity", "method": {"name": "r²SCAN", "program": "The DFT code and BoltzTraP2 26.3.1", "known_error": "In our tests on 28 metals, its plasma frequencies missed the measured ones by 13% in the median and were mostly too high, most of all in the magnets Fe and FeSn, at 1.7 and 2.6 times the measured."}, "notes": ["BoltzTraP2 interpolated the bands from 338 irreducible k-points. The sums over the Fermi surface are at 300 K, without spin–orbit coupling. The plasma frequency is Drude's, unscreened. All electrons are taken to have one mean free path λ, which isn't calculated. Correlations that make electrons heavier are left out."], "structure": {"cell": {"a": 4.587, "c": 13.051}, "sites": [["Nb", "4e", 0, 0, 0.2472], ["Nb", "8g", 0, 0.5, 0.1229], ["W", "2a", 0, 0, 0], ["Rh", "2b", 0, 0, 0.5]], "relaxed_in": "r²SCAN", "starting_structure": "a calculated one from the Alexandria database"}, "values": {"plasma_frequency_eV": 5.4, "rms_fermi_velocity_1e5_m_per_s": 5.44, "resistivity_times_mean_free_path_1e-16_ohm_m2": 10.3, "lowest_plasma_frequency_eV": 4.3, "highest_plasma_frequency_eV": 5.87, "resistivity_times_mean_free_path_along_best_axis_1e-16_ohm_m2": 8.65, "resistivity_times_mean_free_path_along_worst_axis_1e-16_ohm_m2": 16.3}, "ground_state": {"method": "r²SCAN", "program": "dft", "energy_above_hull_meV_per_atom": 45, "magnetic_order": "none"}, "notes_on_the_results": {"notes": ["The plasma frequency is 5.87 eV in the ab plane and 4.30 along c, with a root mean square of 5.40. On their own k-mesh, these sums have 0.65 states per eV and atom at the Fermi level.", "The resistivity times λ is 8.65 × 10⁻¹⁶ Ω m² in the ab plane and 16.3 along c, with a harmonic mean of 10.3."]}, "run_times": {"this_property": ["r²SCAN single point with band energies, 2 runs (8 atoms, 400 k-points): 22 s (bands at 60 k-points) and 30 s (bands at 153 k-points) on 4 vCPUs (Intel Xeon).", "r²SCAN single point with band energies, 3 runs (8 atoms, 400 k-points): from 10 s to 15 s (both of those: bands at 320 k-points) on 16 vCPUs (Intel Xeon), summing to 37 s.", "BoltzTraP2, band interpolation and Boltzmann transport, 3 runs (8 atoms, 7 bands): from 5 s (60 irreducible k-points) to 6 s (338 irreducible k-points) on 4 vCPUs (AMD EPYC), summing to 16 s.", "Together these used 14 vCPU-minutes."]}}